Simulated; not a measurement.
{"formula": "Na2ThPuN4", "space_group": "P2/m", "property": "effective masses", "method": {"name": "r²SCAN without spin–orbit coupling or phonons, as the bare bands' conductivity masses, averaged over each edge's carriers at 300 K", "program": "The DFT code and BoltzTraP2 26.3.1", "known_error": "We have no test on magnets or on f bands, whose masses depend strongly on the functional."}, "notes": ["A carrier's mass is the harmonic mean over directions.", "The distance to the next band is the least at one k-point, among the states within 0.1 eV of the edge.", "The moments are held in their order, which a real crystal may have lost at 300 K. Another order, even of nearly the same energy, can halve or double a heavy mass.", "Values are capped at 50 mₑ. A heavier mass is only rough, and the interpolation's noise can make it far too light.", "In reality an actinide's 5f bands are much changed by spin–orbit coupling and by correlation, which are left out, so the figures for any edge that is made of them are only a rough guide.", "The remaining notes are on the crystal's structure and ground state.", "A partly filled 5f shell has several states in r²SCAN, and a calculation can end in one that is up to 0.1 eV per atom above the lowest, with another gap and another ranking of the magnetic orders.", "r²SCAN puts the filled 5f levels of plutonium too high and the empty ones too low, so the real gap may be much wider than r²SCAN's.", "r²SCAN can choose the wrong magnetic order, or give one to a crystal that really has none."], "caution": "Some of these results are doubtful; see the notes after them.", "structure": {"cell": {"a": 5.959, "b": 3.604, "c": 6.134, "beta": 109.14}, "sites": [["Na", "1a", 0, 0, 0], ["Na", "1f", 0, 0.5, 0.5], ["Th", "1e", 0.5, 0.5, 0], ["Pu", "1g", 0.5, 0, 0.5], ["N", "2m", 0.3184, 0, 0.7289], ["N", "2n", 0.3066, 0.5, 0.2782]], "relaxed_in": "r²SCAN", "starting_structure": "a calculated one from the Alexandria database"}, "values": {"electron_mass_mₑ": 1.5, "electron_masses_by_direction_mₑ": {"along b": 0.51, "at 9° from a": 28, "at 9° from the normal to the ab plane": "over 50"}, "electron_density_of_states_mass_mₑ": 7.6, "effective_density_of_conduction_states_at_300_K_per_cm3": 5.3e+20, "distance_to_the_next_conduction_band_of_its_spin_eV": 0.39, "hole_mass_mₑ": 1.4, "hole_masses_by_direction_mₑ": {"along b": 0.48, "along a": 8.3, "normal to the ab plane": "over 50"}, "hole_density_of_states_mass_mₑ": 5.6, "effective_density_of_valence_states_at_300_K_per_cm3": 3.3e+20, "distance_to_the_next_valence_band_of_its_spin_eV": 0.31}, "ground_state": {"method": "r²SCAN", "program": "dft", "energy_above_hull_meV_per_atom": 65, "magnetic_order": "antiferromagnetic"}, "notes_on_the_results": {"notes": ["Electrons: 0.51 mₑ along b, 27.6 at 9° from a and 98 at 9° from the normal to the ab plane, with a harmonic mean of 1.48. Their density-of-states mass, with all bands and valleys, is 7.64 mₑ. At the edge's own wavevector, the next band of its spin lies 0.53 eV higher. Among the states within 0.1 eV of the edge, that vertical distance falls to about 0.39 eV.", "Holes: 0.48 mₑ along b, 8.34 along a and 390 normal to the ab plane, with a harmonic mean of 1.36. Their density-of-states mass, with all bands and valleys, is 5.63 mₑ. At the edge's own wavevector, the next band of its spin lies 0.52 eV lower. Among the states within 0.1 eV of the edge, that vertical distance falls to about 0.31 eV.", "The gap of these bands, 0.48 eV, is well under HSE06's, 1.40, so their edges may be other states than the real ones, or have other shapes.", "The magnetic cell is twice as large as the crystal's primitive cell. That folds the bands, so the next band can be the same one, brought from another wavevector.", "The remaining notes are on the crystal's structure and ground state.", "The ground state's moments on plutonium are the spins alone, without the orbital moments that spin–orbit coupling brings. The real moments on plutonium, and their order, may be quite different, or they may vanish."]}, "run_times": {"this_property": ["r²SCAN single point with band energies, 7 runs (16 atoms, 150 k-points, spin-polarised): from 41 s (bands at 2 k-points) to 2.2 min (bands at 320 k-points) on 16 vCPUs (Intel Xeon), summing to 10 min.", "BoltzTraP2, band interpolation and Boltzmann transport (16 atoms, 8 bands, 688 irreducible k-points): 33 s on 4 vCPUs (AMD EPYC).", "Together these used 2.8 vCPU-hours."]}}